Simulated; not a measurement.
{"formula": "MoBr2Cl3", "space_group": "P-1", "property": "band gap", "method": {"name": "HSE06, without phonons or spin–orbit coupling", "program": "dft", "known_error": "In our one test on a magnet of a 4d or 5d metal HSE06's gap was about 2 eV wider than the measured one, and in 44 magnetic insulators of 3d metals it missed by 0.7 eV on average."}, "notes": ["The least direct gap is taken within one spin.", "HSE06's band edges were sought on its k-mesh, at points where the ground state's bands lie at or near their edges, and where its own levels pointed to a narrower gap. So a place that symmetry doesn't fix is usually taken from those bands, and is only rough.", "An atomic sphere holds only a third to three quarters of a 4d or 5d ion's spin.", "Coordinates of k are in the reciprocal axes of the conventional cell.", "The remaining notes are on the crystal's structure and ground state.", "r²SCAN+U+rVV10 can choose the wrong magnetic order, or give one to a crystal that really has none."], "caution": "The crystal's structure or ground state is in some doubt; see the notes after the results.", "structure": {"cell": {"a": 6.068, "b": 6.674, "c": 9.26, "alpha": 107.41, "beta": 91.1, "gamma": 114.83}, "sites": [["Mo", "2i", 0.0982, 0.2045, 0.2081], ["Br", "2i", 0.0794, 0.8123, 0.56], ["Br", "2i", 0.4525, 0.5762, 0.3359], ["Cl", "2i", 0.129, 0.6345, 0.8653], ["Cl", "2i", 0.2536, 0.1863, 0.9565], ["Cl", "2i", 0.2887, -0.017, 0.2336]], "relaxed_in": "r²SCAN+U+rVV10 (U = 2.7 eV on Mo)", "starting_structure": "a calculated one from the Open Quantum Materials Database"}, "values": {"band_gap_eV": 1.06, "gap_type": "indirect", "valence_top_at": "near k = (0.22, 0.28, 0.04)", "conduction_bottom_at": "zone-boundary point k = (0.5, −0.5, 0.5)", "least_direct_gap_eV": 1.12, "least_direct_gap_at": "near k = (0.19, 0.2, 0.12)", "sizes_of_the_largest_moments_within_atomic_spheres_μB": {"Mo": 0.69}}, "ground_state": {"method": "r²SCAN+U+rVV10", "program": "dft", "energy_above_hull_meV_per_atom": 141, "band_gap_eV": 0.46, "magnetic_order": "ferromagnetic", "kind_of_order_is_decided_in_this_method": false}, "notes_on_the_results": {"notes": ["Both edges belong to the majority spin.", "The remaining notes are on the crystal's structure and ground state.", "The magnetic order is undecided, since the lowest states are too close to rank with confidence.", "The gap depends on the order: in r²SCAN+U+rVV10 and on the same k-points, another state, with opposed spins and no net moment, has a gap that is 0.21 eV wider.", "A U works against bonds between atoms of Mo or W, and favours moments in their place. In this crystal, atoms of Mo or W have moments, and their polyhedra share edges or faces. Not all such neighbours really bond. But if these do, their moments, their couplings and the gap may be false, and a form with shorter bonds may be more stable.", "The gap in r²SCAN+U+rVV10 may be too narrow, but a U on Mo or W can also open a gap in a crystal that is really a metal."]}, "run_times": {"this_property": ["HSE06 single point with band energies (12 atoms, 24 k-points, bands at 8 k-points, spin-polarised): 50 s on 16 vCPUs (AMD EPYC)."]}}